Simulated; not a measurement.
{"material": "amorphous SiO₂/largely crystalline HfO₂ with an oxide layer of 75% Gd and 25% B", "family": "dipole layers between amorphous silica and largely crystalline hafnia", "design": {"dopant": "B", "codopant": "Gd", "share": 75}, "added_cations_1e14_per_cm2": {"B": 1.81, "Gd": 5.44}, "method": "Learned potentials made this structure. NEP89 quenched the two films, and PET-MAD relaxed them, and then, with every mass set to 25 u, melted the middle of the stack at 5000 K, held it at 3200 K for 4.5 ps, cooled it to 1400 K in 9 ps and then to 100 K, and relaxed it. r²SCAN in VASP at 420 eV (PAW, Γ point, dipole correction) then relaxed it for up to 12 steps, towards 0.12 eV/Å. Atoms tagged 0 stayed where the potentials put them, and those tagged 2 moved as one body. A threshold shift is the vacuum step of a blank, which is the same stack with a layer of HfO₂, less this stack's. The learned potential is poor for open 4f shells, so it melted Y in place of Gd, and only the DFT relaxation tells the two apart. There Gd is trivalent, with its 4f electrons held in the core, so their levels are left out of the gap. Our DFT code has no PAW file of Eu, Gd or Yb with 4f in the core, so VASP calculated these cells. The undoped ones are our DFT code's.", "check_against_measurements": "This method missed its check: for six elements, differences between mean shifts were 0.32 V off, where 0.25 was allowed and predicting no change gives 0.44. That supports a large change's direction, and not its size. The other quantities are unchecked. No measured shift was compared for B. Measured with Gd alone, in other stacks: about −0.35 V from a cap of unknown dose, though +0.11 V without the gate's silicon overlayer (Caraveo-Frescas et al., Applied Physics Letters, 2012).", "limits": "There is no silicon channel, gate metal or fixed charge, and the layer was put at the interface by hand. The potentials have no explicit long-range electrostatics. PET-MAD's energies favour large dipoles more than r²SCAN's do, so it probably exaggerates differences between layers. The slab's free faces can set its gap. The melt's height is fixed by an assumed volume for each oxide, which the added thickness mostly repeats.", "note": "This is one small glass. Its step scatters from glass to glass by 0.6 to 1.2 V, depending on the layer, so only the mean of many is a prediction. A state's shares are of its weight inside VASP's PAW spheres, and another division would give other shares.", "zero_of_the_shifts": "The blank only adds HfO₂ to HfO₂, which should shift nothing, yet its vacuum step lies 0.26 ± 0.05 V from that of the stack with no layer, for an unknown cause. So the zero of these shifts is unsure by about that much, and those from the blank were mostly more negative than the measured ones.", "threshold_shift_of_all_cells_V": {"mean": -0.361, "standard_error": 0.087, "cells": 128, "mean_from_the_stack_with_no_layer": -0.096}, "r2SCAN": {"vacuum_step_hafnia_less_silica_eV": -1.265, "slab_gap_eV": 4.344, "highest_filled_state_shares": {"O": 0.93, "Si": 0.0, "Hf": 0.05, "Gd": 0.02, "B": 0.0}, "lowest_empty_state_shares": {"O": 0.14, "Si": 0.0, "Hf": 0.84, "Gd": 0.01, "B": 0.0}, "threshold_shift_V": -0.738, "largest_force_left_eV_per_angstrom": 0.07, "dopants": {"B": {"effective_coordination_number": 2.98, "oxygen_bond_angstrom": 1.38, "share_of_its_oxygens_on_Si": 0.0, "share_of_its_oxygens_on_Hf": 1.0}, "Gd": {"effective_coordination_number": 5.26, "oxygen_bond_angstrom": 2.296, "share_of_its_oxygens_on_Si": 0.48, "share_of_its_oxygens_on_Hf": 0.66}}, "Si_O_Si_bridges": 42, "oxygens_on_one_Si": 13, "O_O_bonds": 0}, "structure_from_the_learned_potentials": {"cell_angstrom": [10.5, 10.5, 30.0], "elements": "O O Si O Si Si Si O O O O Si O O O O O O O Si O Si O Si O Si Si O O Si O Si O O O O O Si O O Si O Si Si O O Si O O O O Si Si O O O Si O Si O O O O O O O O Si O Si Si O Hf O O Hf O Hf O O Hf O Hf O O O O O Hf Hf O O Hf O O O O Hf O O Hf O O O O O O O Hf Hf O O O O Hf O Hf O Hf Hf O O Hf Hf Hf O O Hf O O Hf O Hf O O O O Hf O Hf O O O O O O Gd O O O O Gd O Gd O Gd O B O O B O Gd Gd", "tags": "01110001101101101001010101101101101111000100010111111011000110001001110122111111122221211221121121211211112212212122222112221121222221112211212111111111111111111111", "positions_angstrom": [[1.367, 3.552, 9.294], [1.268, 5.335, 11.19], [6.789, 5.012, 9.794], [3.768, 3.855, 14.023], [2.68, 0.043, 7.499], [1.785, 3.06, 7.798], [7.221, 2.867, 6.183], [3.03, 3.402, 11.435], [9.008, 9.866, 11.255], [1.906, 1.447, 7.731], [7.074, 8.212, 11.509], [3.966, 8.554, 12.561], [5.672, 4.278, 8.886], [3.158, 6.764, 15.38], [4.956, 7.28, 12.854], [3.459, 10.0, 8.845], [3.292, 10.064, 16.049], [0.466, 3.497, 6.872], [2.461, 7.602, 8.824], [10.282, 4.022, 17.111], [6.526, 1.433, 5.781], [1.937, 7.438, 14.554], [8.234, 2.994, 7.535], [7.434, 9.706, 10.876], [9.153, 5.465, 6.805], [6.244, 6.905, 11.967], [5.76, 0.7, 12.962], [6.089, 9.77, 7.015], [6.458, 0.324, 11.444], [4.84, 10.487, 15.758], [8.081, 5.749, 9.123], [0.029, 9.342, 11.122], [0.568, 2.707, 11.692], [5.876, 3.805, 6.395], [10.479, 1.298, 13.956], [0.942, 8.106, 15.623], [5.889, 6.08, 10.626], [1.546, 3.767, 10.88], [10.291, 7.312, 8.118], [7.688, 7.738, 7.593], [4.943, 3.433, 7.706], [10.022, 2.659, 16.2], [8.811, 6.591, 7.926], [9.366, 3.856, 6.652], [3.839, 0.305, 6.351], [3.661, 8.444, 10.973], [5.399, 0.698, 6.748], [2.402, 1.667, 13.314], [9.486, 5.583, 12.211], [7.009, 5.74, 12.9], [2.615, 8.44, 13.436], [0.431, 6.303, 12.194], [8.184, 4.679, 12.306], [5.242, 8.067, 8.805], [7.55, 4.101, 10.926], [1.124, 6.308, 13.653], [3.756, 8.474, 9.377], [8.5, 3.417, 5.263], [6.584, 8.789, 8.183], [5.063, 2.198, 12.501], [0.235, 7.84, 11.722], [1.533, 9.385, 7.202], [3.312, 3.668, 7.496], [7.314, 9.8, 9.232], [7.262, 0.846, 13.658], [0.505, 9.265, 9.595], [5.182, 1.82, 7.938], [0.897, 1.406, 12.628], [8.211, 3.515, 13.396], [3.561, 2.774, 12.843], [1.046, 8.33, 8.381], [0.926, 10.496, 11.845], [8.418, 9.604, 23.203], [4.92, 0.539, 24.73], [3.047, 3.204, 19.245], [4.415, 1.944, 18.143], [1.389, 9.304, 21.11], [7.031, 4.342, 17.255], [8.015, 10.322, 18.72], [4.706, 6.93, 20.492], [10.378, 2.95, 20.619], [10.166, 5.471, 22.921], [1.414, 4.352, 23.207], [3.168, 0.216, 22.918], [3.167, 5.463, 22.912], [5.632, 5.063, 15.988], [10.168, 0.221, 22.91], [8.489, 3.773, 21.051], [1.326, 10.35, 19.283], [6.668, 6.939, 24.303], [1.416, 0.538, 24.731], [10.346, 3.233, 18.576], [6.36, 8.069, 20.482], [1.414, 2.98, 24.681], [1.042, 4.95, 16.777], [8.4, 7.921, 16.74], [4.913, 2.981, 24.685], [8.56, 1.831, 14.684], [3.166, 2.937, 22.725], [4.895, 4.198, 21.111], [7.201, 9.336, 17.077], [8.415, 5.791, 24.737], [6.054, 8.373, 18.511], [1.387, 4.13, 21.113], [1.772, 6.802, 20.607], [5.053, 1.059, 14.597], [10.167, 8.194, 22.724], [6.667, 8.192, 22.72], [6.566, 3.387, 20.257], [10.168, 6.941, 24.309], [4.918, 5.79, 24.726], [2.682, 8.777, 18.756], [10.168, 2.945, 22.723], [7.712, 2.695, 18.513], [3.168, 6.936, 24.3], [3.168, 8.189, 22.716], [10.169, 1.688, 24.305], [6.669, 0.22, 22.913], [6.668, 1.686, 24.308], [3.277, 2.092, 20.794], [4.939, 9.417, 21.093], [8.419, 0.538, 24.731], [1.417, 9.603, 23.202], [3.168, 1.686, 24.309], [10.438, 7.573, 20.64], [0.569, 0.579, 17.584], [8.417, 8.233, 24.676], [3.231, 8.322, 20.622], [4.917, 8.231, 24.674], [8.42, 2.98, 24.678], [4.917, 4.348, 23.206], [6.668, 5.467, 22.915], [8.418, 4.355, 23.208], [8.225, 9.574, 20.975], [9.538, 0.924, 19.971], [8.192, 6.976, 20.678], [1.42, 8.231, 24.675], [4.919, 9.602, 23.202], [5.295, 1.79, 20.158], [9.143, 1.446, 17.867], [1.42, 5.79, 24.732], [3.212, 0.653, 19.246], [6.662, 2.941, 22.727], [10.467, 8.648, 19.007], [9.757, 6.023, 19.33], [1.336, 1.455, 20.701], [5.984, 3.928, 14.217], [5.527, 0.586, 17.144], [5.638, 9.037, 15.751], [7.348, 5.328, 19.176], [7.244, 2.993, 15.75], [3.243, 5.231, 19.964], [8.995, 5.01, 16.922], [3.983, 7.95, 17.163], [5.436, 3.699, 18.361], [1.7, 1.052, 15.756], [4.718, 9.908, 12.902], [8.576, 10.404, 19.973], [3.147, 2.425, 16.611], [3.522, 6.028, 17.984], [8.419, 6.006, 19.703], [8.388, 0.468, 16.243], [10.262, 7.112, 17.198], [3.273, 4.731, 16.282]]}, "structure_after_r2SCAN": {"cell_angstrom": [10.5, 10.5, 30.0], "elements": "O O Si O Si Si Si O O O O Si O O O O O O O Si O Si O Si O Si Si O O Si O Si O O O O O Si O O Si O Si Si O O Si O O O O Si Si O O O Si O Si O O O O O O O O Si O Si Si O Hf O O Hf O Hf O O Hf O Hf O O O O O Hf Hf O O Hf O O O O Hf O O Hf O O O O O O O Hf Hf O O O O Hf O Hf O Hf Hf O O Hf Hf Hf O O Hf O O Hf O Hf O O O O Hf O Hf O O O O O O Gd O O O O Gd O Gd O Gd O B O O B O Gd Gd", "tags": "01110001101101101001010101101101101111000100010111111011000110001001110122111111122221211221121121211211112212212122222112221121222221112211212111111111111111111111", "positions_angstrom": [[1.367, 3.552, 9.294], [1.244, 5.371, 11.194], [6.789, 5.01, 9.812], [3.786, 3.884, 13.96], [2.68, 0.043, 7.499], [1.785, 3.06, 7.798], [7.221, 2.867, 6.183], [3.036, 3.464, 11.382], [9.012, 9.867, 11.243], [1.906, 1.447, 7.731], [7.095, 8.185, 11.504], [3.988, 8.611, 12.568], [5.672, 4.278, 8.886], [3.174, 6.859, 15.366], [4.963, 7.33, 12.854], [3.459, 10.0, 8.845], [3.363, 10.147, 16.022], [0.466, 3.497, 6.872], [2.461, 7.602, 8.824], [10.323, 4.061, 17.13], [6.526, 1.433, 5.781], [1.95, 7.521, 14.54], [8.234, 2.994, 7.535], [7.444, 9.679, 10.874], [9.153, 5.465, 6.805], [6.243, 6.894, 11.99], [5.773, 0.75, 12.926], [6.089, 9.77, 7.015], [6.462, 0.283, 11.455], [4.904, 10.605, 15.742], [8.081, 5.749, 9.123], [0.036, 9.364, 11.119], [0.574, 2.745, 11.68], [5.876, 3.805, 6.395], [10.52, 1.324, 13.938], [0.961, 8.222, 15.599], [5.88, 6.074, 10.64], [1.539, 3.812, 10.868], [10.291, 7.312, 8.118], [7.688, 7.738, 7.593], [4.943, 3.433, 7.706], [10.089, 2.695, 16.203], [8.811, 6.591, 7.926], [9.366, 3.856, 6.652], [3.839, 0.305, 6.351], [3.698, 8.515, 10.974], [5.399, 0.698, 6.748], [2.429, 1.7, 13.244], [9.468, 5.653, 12.225], [6.992, 5.731, 12.926], [2.613, 8.505, 13.404], [0.425, 6.345, 12.212], [8.195, 4.711, 12.342], [5.242, 8.067, 8.805], [7.563, 4.118, 10.956], [1.131, 6.367, 13.667], [3.756, 8.474, 9.377], [8.5, 3.417, 5.263], [6.584, 8.789, 8.183], [5.04, 2.194, 12.409], [0.246, 7.878, 11.737], [1.533, 9.385, 7.202], [3.312, 3.668, 7.496], [7.314, 9.8, 9.232], [7.265, 1.047, 13.616], [0.505, 9.265, 9.595], [5.182, 1.82, 7.938], [0.922, 1.438, 12.597], [8.312, 3.556, 13.436], [3.566, 2.819, 12.775], [1.046, 8.33, 8.381], [0.93, 10.532, 11.816], [8.415, 9.621, 23.199], [4.917, 0.556, 24.726], [3.051, 3.228, 19.228], [4.417, 1.988, 18.176], [1.402, 9.344, 21.118], [7.068, 4.349, 17.285], [8.067, 10.372, 18.697], [4.731, 7.0, 20.462], [10.371, 2.969, 20.633], [10.162, 5.489, 22.918], [1.41, 4.37, 23.203], [3.165, 0.233, 22.915], [3.163, 5.48, 22.908], [5.677, 4.967, 15.976], [10.165, 0.238, 22.907], [8.489, 3.811, 21.066], [1.349, 10.396, 19.31], [6.665, 6.956, 24.3], [1.413, 0.555, 24.728], [10.365, 3.258, 18.586], [6.363, 8.144, 20.47], [1.41, 2.997, 24.677], [1.075, 4.997, 16.794], [8.406, 7.958, 16.743], [4.91, 2.998, 24.681], [8.649, 1.854, 14.692], [3.162, 2.954, 22.721], [4.891, 4.223, 21.12], [7.252, 9.406, 17.064], [8.412, 5.808, 24.734], [6.095, 8.465, 18.501], [1.392, 4.131, 21.12], [1.764, 6.851, 20.604], [5.109, 1.214, 14.596], [10.163, 8.212, 22.72], [6.664, 8.21, 22.716], [6.565, 3.416, 20.269], [10.164, 6.959, 24.305], [4.914, 5.807, 24.722], [2.69, 8.832, 18.777], [10.165, 2.962, 22.72], [7.737, 2.716, 18.561], [3.165, 6.953, 24.296], [3.164, 8.206, 22.712], [10.165, 1.705, 24.301], [6.666, 0.237, 22.909], [6.665, 1.703, 24.305], [3.268, 2.15, 20.798], [4.926, 9.452, 21.102], [8.415, 0.555, 24.727], [1.414, 9.62, 23.198], [3.164, 1.703, 24.305], [10.438, 7.611, 20.648], [0.58, 0.622, 17.627], [8.413, 8.25, 24.673], [3.232, 8.351, 20.638], [4.913, 8.248, 24.67], [8.416, 2.997, 24.675], [4.913, 4.365, 23.202], [6.665, 5.485, 22.911], [8.414, 4.372, 23.205], [8.205, 9.648, 20.972], [9.536, 0.993, 19.983], [8.178, 7.053, 20.653], [1.416, 8.249, 24.671], [4.915, 9.619, 23.199], [5.285, 1.838, 20.178], [9.167, 1.501, 17.869], [1.416, 5.808, 24.729], [3.228, 0.696, 19.262], [6.659, 2.958, 22.724], [10.482, 8.697, 19.033], [9.773, 6.062, 19.367], [1.347, 1.494, 20.7], [6.036, 3.699, 14.246], [5.569, 0.684, 17.142], [5.736, 9.177, 15.702], [7.362, 5.357, 19.182], [7.391, 2.977, 15.833], [3.256, 5.276, 19.938], [9.021, 5.025, 16.961], [4.032, 8.048, 17.166], [5.47, 3.718, 18.392], [1.708, 1.095, 15.773], [4.728, 9.961, 12.984], [8.584, 10.465, 19.971], [3.192, 2.458, 16.611], [3.578, 6.09, 17.949], [8.422, 6.054, 19.707], [8.464, 0.49, 16.22], [10.3, 7.174, 17.201], [3.328, 4.783, 16.224]]}, "run_times": ["melt and quench of 2 cells with the learned potential PET-MAD, 64 runs (164 atoms): 2,567 to 9,556 s each on 4 vCPUs (AMD EPYC, Intel Xeon).", "r²SCAN relaxation in VASP, 128 runs (164 atoms): 756 to 5,720 s each on 16 vCPUs (AMD EPYC, Intel Xeon).", "HSE06 single point in VASP, 4 runs (164 atoms): 1,456 to 2,248 s each on 16 vCPUs (AMD EPYC, Intel Xeon)."]}